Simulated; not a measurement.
{"formula": "TaCoNi6", "space_group": "P4/mmm", "property": "Bader charges", "method": {"name": "r²SCAN, with Bader's analysis of the density", "program": "our DFT code", "known_error": "In our tests on over 100 crystals, our DFT code's and VASP's mean charges of an element differed by 0.01 e in the median, and by about 0.3 e at most, in perchlorates, where our DFT code's match a calculation with all the electrons."}, "notes": ["A Bader charge is not an oxidation state: in a salt it's usually smaller, and in an alloy it also counts how the atoms share the space.", "Our own script averages the atoms' charges, and gives any maximum of the density on a bond between two like atoms of a non-metal or metalloid to those atoms.", "Electrons between the atoms, as in an electride, count as an atom's unless the density has a maximum there.", "The values leave out spin–orbit coupling.", "The remaining notes are on the crystal's structure and ground state.", "r²SCAN puts the magnetic metals Cr, Fe and Co too low in energy beside many of their compounds, so one that has been made can seem unstable, most of all where that element is among its competing phases.", "r²SCAN can give a metal moments that are too large, or that the real one lacks, and can choose the wrong order."], "structure": {"cell": {"a": 5.067, "c": 3.539}, "sites": [["Ta", "1a", 0, 0, 0], ["Co", "1c", 0.5, 0.5, 0], ["Ni", "2f", 0, 0.5, 0], ["Ni", "4k", 0.2549, 0.2549, 0.5]], "relaxed_in": "r²SCAN", "starting_structure": "a calculated one from the Alexandria database"}, "values": {"mean_charges_e": {"Ta": 1.34, "Co": 0.3, "Ni": -0.27}, "mean_basin_volumes_Å3": {"Ta": 12.2, "Co": 10.6, "Ni": 11.3}}, "ground_state": {"method": "r²SCAN", "program": "our DFT code", "energy_above_hull_meV_per_atom": 48, "magnetic_order": "antiferromagnetic"}, "run_times": {"this_property": ["Our DFT code, r²SCAN single point with Bader charges, with its SCF unconverged (16 atoms, 512 k-points, spin-polarised): 6.3 min on 16 vCPUs (Intel Xeon).", "Our DFT code, r²SCAN single point with Bader charges (16 atoms, 512 k-points, spin-polarised): 8.1 min on 32 vCPUs (Intel Xeon).", "Together these used 6.0 vCPU-hours."]}}